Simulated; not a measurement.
{"material": "amorphous SiO₂/largely crystalline HfO₂ with an oxide layer of 50% Mg and 50% Sr, at 10.9×10¹⁴ cations/cm²", "family": "thinner and thicker dipole layers between amorphous silica and largely crystalline hafnia", "design": {"dopant": "Mg", "codopant": "Sr", "share": 50, "cations": 12}, "added_cations_1e14_per_cm2": {"Mg": 5.44, "Sr": 5.44}, "method": "Learned potentials made this structure. NEP89 quenched the two films, and PET-MAD relaxed them, and then, with every mass set to 25 u, melted the middle of the stack at 5000 K, held it at 3200 K for 4.5 ps, cooled it to 1400 K in 9 ps and then to 100 K, and relaxed it. r²SCAN at 500 eV (PAW, Γ point, dipole correction) then relaxed it for up to 12 steps, towards 0.12 eV/Å. Atoms tagged 0 stayed where the potentials put them, and those tagged 2 moved as one body. The undoped stacks' and crystalline oxides' values were calculated beforehand in the DFT code, with the same PAW files. A threshold shift is the vacuum step of a blank, which is the same stack with a layer of HfO₂, less this stack's. The blank's layer has as many cations as this one. What HSE06 adds to the blank is taken from a blank with eight. No cell was tested for whether bonds still join the silica to the hafnia.", "check_against_measurements": "At this dose the method failed its check. With La, Al and Y, mean shifts from the blank were 0.37 V off, where predicting no shift gives 0.29, though the three came out in the measured order. From the stack with no layer, which wasn't the check's zero, they were 0.20 V off. The measured values were interpolated or scaled from other doses, and the other elements and quantities are unchecked at this one. Measured with Mg alone, in other stacks: −0.2 V (Ritzenthaler et al., ICICDT 2015) and −0.5 V (Sato et al., VLSI Symposium 2008), both at unknown doses. Measured with Sr alone, in other stacks: the most negative of five caps of unknown dose (Kirsch et al., Applied Physics Letters, 2008), whose shifts were 0.25 to 0.6 V in size (Sivasubramani et al., VLSI Symposium 2007).", "limits": "There is no silicon channel, gate metal or fixed charge, and the layer was put at the interface by hand. The potentials have no explicit long-range electrostatics. PET-MAD's energies favour large dipoles more than r²SCAN's do, so it probably exaggerates differences between layers. The slab's free faces can set its gap. The melt's height is fixed by an assumed volume for each oxide, which the added thickness mostly repeats.", "note": "This is one small glass. Its step scatters from glass to glass by 0.6 to 1.2 V, depending on the layer, so only the mean of many is a prediction. A state's shares are as the DFT code divides it among the atoms, and another division would give other shares.", "zero_of_the_shifts": "The blank only adds HfO₂ to HfO₂, which should shift nothing, yet its vacuum step lies 0.41 ± 0.05 V from that of the stack with no layer, for an unknown cause. So the zero of these shifts is unsure by about that much, and those from the blank were mostly more negative than the measured ones.", "threshold_shift_of_all_cells_V": {"mean": -1.234, "standard_error": 0.091, "cells": 128, "mean_from_the_stack_with_no_layer": -0.824}, "r2SCAN": {"vacuum_step_hafnia_less_silica_eV": -1.347, "slab_gap_eV": 4.014, "highest_filled_state_shares": {"O": 0.92, "Si": 0.01, "Hf": 0.0, "Mg": 0.02, "Sr": 0.04}, "lowest_empty_state_shares": {"O": 0.4, "Si": 0.0, "Hf": 0.6, "Mg": 0.0, "Sr": 0.0}, "threshold_shift_V": 0.262, "largest_force_left_eV_per_angstrom": 0.075, "dopants": {"Mg": {"effective_coordination_number": 4.15, "oxygen_bond_angstrom": 2.019, "share_of_its_oxygens_on_Si": 0.59, "share_of_its_oxygens_on_Hf": 0.35}, "Sr": {"effective_coordination_number": 4.75, "oxygen_bond_angstrom": 2.504, "share_of_its_oxygens_on_Si": 0.75, "share_of_its_oxygens_on_Hf": 0.29}}, "Si_O_Si_bridges": 38, "oxygens_on_one_Si": 20, "O_O_bonds": 0}, "structure_from_the_learned_potentials": {"cell_angstrom": [10.5, 10.5, 30.0], "elements": "O O O Si O O Si O O Si Si Si O O Si Si O Si O Si O Si Si Si O O Si O Si O O O Si Si O O Si O O Si O O Si O O O O O O O O O O Si O Si Si O O Si O O O O O O O O Si O O O O O O O Hf Hf Hf Hf Hf Hf O Hf O Hf O O O O Hf O Hf O O O Hf O O Hf O O O O O O Hf Hf O O O O Hf Hf O O O O O O O O O O Hf O O O O O Hf Hf Hf Hf O Hf O Hf O O O O O Hf O O Mg Mg Mg O O Sr Sr O Mg Sr O O O Sr O Mg Sr Sr O Mg O O", "tags": "100100001000001110111101111100100010100001000010111100110001100001110101211222212111111212221122221122111111212121212111212221212211222212121221111111111111111111111111", "positions_angstrom": [[5.962, 8.084, 12.559], [1.394, 6.51, 7.612], [8.62, 4.161, 5.355], [0.786, 6.493, 11.113], [8.257, 10.079, 8.894], [5.277, 7.773, 5.826], [3.845, 8.242, 6.394], [9.301, 0.424, 6.793], [5.209, 8.507, 10.116], [4.896, 7.31, 9.105], [1.675, 0.043, 8.98], [8.517, 4.153, 8.483], [9.757, 8.275, 7.526], [2.667, 0.768, 7.943], [8.574, 10.492, 10.491], [7.578, 2.96, 10.868], [9.894, 3.242, 16.386], [6.628, 7.547, 6.68], [2.903, 1.563, 12.403], [3.617, 0.935, 11.1], [4.017, 2.082, 10.061], [6.809, 5.876, 15.458], [4.367, 3.67, 6.397], [5.834, 9.206, 11.439], [9.951, 9.944, 11.028], [4.29, 2.06, 14.668], [3.158, 1.109, 13.961], [0.463, 9.248, 14.888], [2.022, 5.938, 6.229], [6.277, 7.185, 8.247], [7.295, 9.832, 11.228], [3.202, 4.806, 6.263], [3.911, 0.792, 6.933], [8.727, 9.536, 7.444], [6.457, 2.583, 9.771], [3.847, 7.892, 7.998], [9.781, 9.857, 15.844], [3.892, 2.138, 5.975], [4.679, 3.568, 7.987], [0.535, 7.675, 8.332], [0.061, 2.708, 6.523], [7.142, 3.491, 12.325], [7.195, 4.681, 6.025], [7.486, 8.92, 6.612], [1.434, 8.998, 8.576], [0.747, 5.16, 5.513], [9.035, 8.468, 16.326], [3.81, 9.864, 6.152], [0.059, 7.044, 9.758], [8.497, 1.618, 10.997], [5.623, 7.39, 18.371], [1.788, 1.388, 14.806], [7.202, 4.192, 7.563], [10.064, 4.243, 6.174], [7.063, 5.352, 16.993], [3.171, 5.979, 11.188], [5.148, 2.332, 8.915], [7.341, 6.294, 5.964], [0.371, 0.977, 8.779], [0.538, 4.126, 17.077], [2.386, 0.053, 10.441], [2.702, 7.331, 5.64], [9.688, 4.899, 7.626], [8.979, 2.593, 8.599], [5.714, 4.137, 5.547], [2.197, 7.41, 11.439], [3.949, 5.613, 12.484], [8.233, 4.378, 10.1], [9.943, 1.676, 7.648], [4.204, 6.084, 9.888], [5.21, 1.019, 7.928], [4.827, 0.007, 11.618], [9.987, 0.884, 24.645], [6.568, 1.953, 20.644], [9.944, 9.722, 20.967], [1.238, 3.277, 22.63], [2.991, 4.695, 23.111], [1.238, 2.032, 24.217], [8.244, 7.277, 24.22], [9.995, 5.822, 19.189], [6.49, 4.696, 23.11], [8.179, 3.125, 20.533], [4.741, 9.643, 19.022], [8.307, 8.361, 20.56], [1.479, 1.493, 19.469], [10.194, 0.215, 19.171], [6.597, 7.106, 20.729], [8.249, 8.526, 22.638], [9.987, 4.465, 20.982], [1.24, 5.805, 22.83], [9.991, 9.941, 23.123], [1.242, 8.526, 22.637], [1.047, 3.142, 20.502], [3.309, 7.16, 20.45], [9.994, 8.573, 24.6], [2.989, 8.575, 24.593], [8.239, 2.03, 24.215], [2.988, 3.327, 24.586], [2.077, 3.954, 16.627], [6.59, 5.714, 19.12], [9.988, 3.326, 24.591], [4.739, 0.556, 22.827], [8.221, 9.741, 18.969], [9.973, 7.182, 20.757], [6.542, 9.728, 20.951], [1.271, 6.634, 19.128], [2.985, 0.228, 19.15], [4.913, 8.26, 20.521], [4.741, 5.809, 22.822], [3.158, 0.361, 17.131], [6.487, 3.326, 24.581], [2.902, 3.928, 20.859], [2.988, 9.943, 23.12], [6.398, 0.521, 19.198], [2.994, 6.132, 24.639], [6.517, 4.491, 20.964], [8.242, 0.553, 22.831], [0.578, 3.981, 18.744], [3.191, 8.066, 16.288], [4.443, 1.672, 19.348], [2.989, 0.886, 24.642], [6.344, 9.993, 17.056], [1.237, 0.554, 22.832], [4.737, 3.283, 22.627], [6.489, 9.944, 23.119], [7.428, 1.825, 18.08], [6.491, 6.133, 24.638], [1.306, 9.417, 19.066], [8.245, 3.277, 22.629], [8.242, 5.806, 22.827], [7.324, 8.241, 17.294], [4.815, 3.309, 20.44], [4.738, 2.032, 24.211], [4.742, 7.279, 24.217], [9.99, 6.131, 24.643], [9.991, 4.692, 23.115], [9.704, 1.89, 20.277], [1.241, 7.278, 24.222], [4.939, 4.592, 18.92], [6.492, 8.575, 24.591], [3.029, 9.708, 21.005], [4.74, 8.531, 22.635], [6.487, 0.886, 24.64], [1.459, 8.048, 20.54], [1.754, 5.182, 10.795], [10.476, 5.673, 17.067], [2.88, 2.224, 16.227], [2.187, 9.748, 15.726], [4.514, 9.229, 17.053], [3.307, 9.981, 14.036], [10.349, 0.118, 17.168], [9.282, 2.445, 14.142], [3.207, 6.115, 17.833], [10.278, 6.519, 12.351], [7.241, 1.018, 16.189], [4.3, 7.383, 14.107], [8.272, 4.416, 18.985], [8.329, 7.092, 18.783], [8.148, 5.79, 14.541], [1.158, 9.5, 12.452], [5.576, 5.196, 14.691], [7.981, 3.527, 17.044], [10.251, 6.797, 14.936], [7.527, 6.094, 12.216], [8.739, 0.324, 15.104], [5.813, 3.327, 14.141], [6.41, 7.481, 15.682], [7.233, 2.737, 15.34]]}, "structure_after_r2SCAN": {"cell_angstrom": [10.5, 10.5, 30.0], "elements": "O O O Si O O Si O O Si Si Si O O Si Si O Si O Si O Si Si Si O O Si O Si O O O Si Si O O Si O O Si O O Si O O O O O O O O O O Si O Si Si O O Si O O O O O O O O Si O O O O O O O Hf Hf Hf Hf Hf Hf O Hf O Hf O O O O Hf O Hf O O O Hf O O Hf O O O O O O Hf Hf O O O O Hf Hf O O O O O O O O O O Hf O O O O O Hf Hf Hf Hf O Hf O Hf O O O O O Hf O O Mg Mg Mg O O Sr Sr O Mg Sr O O O Sr O Mg Sr Sr O Mg O O", "tags": "100100001000001110111101111100100010100001000010111100110001100001110101211222212111111212221122221122111111212121212111212221212211222212121221111111111111111111111111", "positions_angstrom": [[6.006, 8.021, 12.501], [1.394, 6.51, 7.612], [8.62, 4.161, 5.355], [0.754, 6.433, 11.065], [8.257, 10.079, 8.894], [5.277, 7.773, 5.826], [3.845, 8.242, 6.394], [9.301, 0.424, 6.793], [5.227, 8.521, 10.089], [4.896, 7.31, 9.105], [1.675, 0.043, 8.98], [8.517, 4.153, 8.483], [9.757, 8.275, 7.526], [2.667, 0.768, 7.943], [8.602, 10.467, 10.483], [7.6, 2.924, 10.844], [9.997, 3.086, 16.259], [6.628, 7.547, 6.68], [2.948, 1.469, 12.418], [3.653, 0.902, 11.087], [4.03, 2.084, 10.075], [6.876, 5.723, 15.387], [4.367, 3.67, 6.397], [5.874, 9.181, 11.42], [9.983, 9.914, 11.004], [4.39, 1.88, 14.644], [3.255, 0.933, 13.944], [0.565, 9.068, 14.802], [2.022, 5.938, 6.229], [6.277, 7.185, 8.247], [7.334, 9.815, 11.237], [3.202, 4.806, 6.263], [3.911, 0.792, 6.933], [8.727, 9.536, 7.444], [6.477, 2.559, 9.748], [3.847, 7.892, 7.998], [9.874, 9.709, 15.725], [3.892, 2.138, 5.975], [4.679, 3.568, 7.987], [0.535, 7.675, 8.332], [0.061, 2.708, 6.523], [7.175, 3.429, 12.308], [7.195, 4.681, 6.025], [7.486, 8.92, 6.612], [1.434, 8.998, 8.576], [0.747, 5.16, 5.513], [9.098, 8.329, 16.183], [3.81, 9.864, 6.152], [0.03, 7.026, 9.734], [8.534, 1.593, 10.97], [5.732, 7.222, 18.298], [1.894, 1.16, 14.81], [7.202, 4.192, 7.563], [10.064, 4.243, 6.174], [7.156, 5.195, 16.912], [3.132, 5.932, 11.165], [5.148, 2.332, 8.915], [7.341, 6.294, 5.964], [0.371, 0.977, 8.779], [0.645, 3.96, 16.954], [2.422, 0.031, 10.419], [2.702, 7.331, 5.64], [9.688, 4.899, 7.626], [8.979, 2.593, 8.599], [5.714, 4.137, 5.547], [2.149, 7.352, 11.421], [3.857, 5.525, 12.479], [8.238, 4.367, 10.099], [9.943, 1.676, 7.648], [4.193, 6.096, 9.896], [5.21, 1.019, 7.928], [4.885, -0.006, 11.583], [10.135, 0.699, 24.535], [6.707, 1.785, 20.545], [10.095, 9.538, 20.85], [1.386, 3.092, 22.519], [3.138, 4.509, 23.0], [1.386, 1.847, 24.107], [8.391, 7.091, 24.11], [10.125, 5.654, 19.082], [6.638, 4.51, 23.0], [8.318, 2.956, 20.427], [4.872, 9.475, 18.937], [8.436, 8.18, 20.45], [1.614, 1.327, 19.36], [10.327, 0.047, 19.066], [6.737, 6.931, 20.634], [8.397, 8.341, 22.528], [10.126, 4.289, 20.869], [1.387, 5.62, 22.72], [10.138, 9.755, 23.013], [1.389, 8.341, 22.527], [1.183, 2.972, 20.379], [3.434, 6.988, 20.363], [10.141, 8.388, 24.49], [3.137, 8.39, 24.483], [8.387, 1.844, 24.105], [3.135, 3.142, 24.475], [2.189, 3.789, 16.516], [6.714, 5.537, 19.023], [10.136, 3.14, 24.48], [4.886, 0.371, 22.716], [8.337, 9.556, 18.866], [10.101, 7.001, 20.653], [6.674, 9.553, 20.852], [1.403, 6.459, 19.025], [3.113, 0.05, 19.065], [5.043, 8.075, 20.413], [4.889, 5.624, 22.712], [3.285, 0.156, 17.063], [6.634, 3.141, 24.471], [3.042, 3.748, 20.749], [3.135, 9.758, 23.009], [6.518, 0.353, 19.108], [3.142, 5.947, 24.528], [6.658, 4.321, 20.853], [8.389, 0.368, 22.721], [0.698, 3.802, 18.621], [3.284, 7.887, 16.223], [4.569, 1.502, 19.251], [3.136, 0.701, 24.531], [6.451, 9.828, 16.966], [1.385, 0.369, 22.722], [4.884, 3.097, 22.517], [6.636, 9.758, 23.008], [7.555, 1.642, 17.981], [6.638, 5.947, 24.528], [1.439, 9.246, 18.954], [8.393, 3.092, 22.519], [8.389, 5.62, 22.716], [7.431, 8.088, 17.212], [4.949, 3.133, 20.33], [4.885, 1.847, 24.101], [4.89, 7.094, 24.106], [10.138, 5.945, 24.532], [10.138, 4.507, 23.005], [9.835, 1.721, 20.166], [1.389, 7.092, 24.111], [5.072, 4.404, 18.809], [6.64, 8.389, 24.48], [3.159, 9.527, 20.904], [4.888, 8.346, 22.524], [6.634, 0.701, 24.529], [1.58, 7.876, 20.429], [1.726, 5.134, 10.73], [10.591, 5.508, 16.956], [2.987, 2.037, 16.196], [2.275, 9.563, 15.679], [4.626, 9.032, 16.981], [3.412, 9.809, 13.958], [10.446, -0.065, 17.066], [9.265, 2.376, 14.006], [3.325, 5.908, 17.712], [10.226, 6.395, 12.285], [7.342, 0.848, 16.081], [4.383, 7.255, 14.065], [8.4, 4.244, 18.877], [8.458, 6.92, 18.674], [8.207, 5.625, 14.463], [1.216, 9.484, 12.431], [5.614, 5.056, 14.662], [8.09, 3.359, 16.958], [10.322, 6.635, 14.836], [7.62, 6.056, 12.164], [8.857, 0.198, 14.975], [5.856, 3.188, 14.111], [6.493, 7.328, 15.607], [7.297, 2.586, 15.274]]}, "run_times": ["melt and quench of 2 cells with the learned potential PET-MAD, 64 runs (168 atoms): 3,238 to 5,884 s each on 4 vCPUs (AMD EPYC, Intel Xeon).", "r²SCAN relaxation, 128 runs (168 atoms): 125 to 979 s each on 16 vCPUs (AMD EPYC, Intel Xeon).", "HSE06 single point, 4 runs (168 atoms): 448 to 914 s each on 16 vCPUs (AMD EPYC, Intel Xeon)."]}